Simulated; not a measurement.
{"series": "Guests put into the same voids of amorphous W₃₉Si₂₃N₃₈, in which only the guest changes", "guest": "Ti", "host": "amorphous W₃₉Si₂₃N₃₈", "what": "One extra Ti atom, put in turn into each cell's roomiest void and the roomiest that lies 4.5 Å or more from that, and the lowest way that was found out of the place in which it comes to rest. That can be the site of a host atom, which it has pushed away. These are single hops, often uphill or with neighbours moving too, and not a path across the film.", "method": "Plane-wave PAW DFT in our DFT code, in neutral cells at the host's own lattice, with a Gaussian smearing of 0.1 eV and no vibrational terms. r²SCAN relaxed the atoms to about 0.025 eV/Å, and ran climbing-image elastic bands to 0.06, at the one k-point (¼, ¼, ¼) and without the program's default test that a top has only one unstable direction. Its energies are single points with a search for lower electronic states, on a shifted 2×2×2 mesh, with a smooth cutoff centred on 510 eV, and are extrapolated to no smearing. PBEsol and RPBE have the same structures, scaled to the host's volume in that functional, with no relaxation or search of their own, so a very low barrier can come out negative. They start from r²SCAN's state, or for a foreign guest from V to Ni afresh, with a moment on it.", "search": "The learned potential PET-MAD-S 1.6 let the guest fall, up to six times, to any lower state that it found within 2 Å or behind a barrier under 0.3 eV. It then pulled it in up to 16 directions until it rested in a well 2 Å or more away, and relaxed up to six of those paths. r²SCAN ran up to four of the lowest. From r²SCAN's start, another learned potential then made bands to up to 32 points around the guest, and r²SCAN ran up to three of the lowest. Where r²SCAN met a lower start, both searches proposed again from there, for up to six rounds in all. r²SCAN's lowest band from the last start that moves the guest 1.8 Å or more is given, with any that ends in a well preferred. In 4 of the voids a like guest's result pointed to a much lower path or site, so its path, or its whole structure with this guest in its place, was tried too, with more rounds from any lower start. ", "definitions": "The solution energy is the cell's with the guest, less the host's and that of an atom of the guest's element. Where the host relaxed to a lower state once the guest was taken out, that state is the reference (host_settled_by_eV). The barrier is the path's top over its start, and the top over the element is the sum of those two. Any settling of the glass along the path counts in its top and end. Where the guest's resting place includes the chief moves of a still lower state, which the same cell reached once a guest was taken out in another run, that one is the reference (host_settled_in_another_run_by_eV). An element's reference is its crystal, relaxed in each functional: hexagonal close-packed Ti. A rate is (kT/h) exp(−barrier/kT), with that prefactor assumed, for a guest that is already at the start. It ignores the hop back, and so is no rate of diffusion. Neighbours lie within 0.45 Å of the sum of the two covalent radii. Charges and volumes are Bader's, and are null where the program warned of unstable basins at or beside the guest, and for Be, whose charges proved erratic. Moments are Hirshfeld's, and in a host that is otherwise no magnet a small one on the cell alone may be an artefact. atoms_near lists those within 3.6 Å of the guest, by their x, y and z from it in Å. band is at the one k-point, and gives each image's distance of the guest from its start in Å, and its energy in eV. Of the other bands, an unfinished one was usually stopped as too high, so its top is no saddle, and one to no well ends under 0.05 eV below its top. band's_warnings are the program's own codes. estimated_change_at_a_relaxed_volume_eV comes from the pressures and the bulk modulus, and isn't included in any value.", "lab_check": "This missed its check. It rests on three loose measurements of Cu's activation energy, with a mark of 25% on average. The last probably includes the energy of solution, and our mean top over the element is 58% under it. We found no value that we could use for amorphous Ta–N, Ta–Si–N, Ti–Si–N, W–N or a carbide. In 32 scored cases in metallic glasses the same barrier was on average 53% off, and too low in all. So these single hops' barriers and rates shouldn't be taken for those of long-range diffusion. No solution energy was checked.", "known_errors": "Sites differ, so in nitrides and carbides a case's mean solution energy has a standard error of about 0.24 eV (34% of its typical size), and its mean barrier one of 0.23 eV (18%). In other hosts those are 0.16 eV (26%) and 0.18 eV (16%). A missed path leaves a barrier too high, and a missed site leaves a solution energy too high and usually its barrier too low. A settling of the glass that no run exposed counts as binding, and leaves a solution energy too low. The later rounds of the search lowered the first round's top by over 0.1 eV in 161 of 791 voids. In 5% of hops the motion across the top is chiefly the host's, so the barrier of the guest's own step may differ. In 15 cases, a search twice as hard from another seed moved 90 solution energies by a mean of 0.24 eV (31% of their mean size): 22 down and 14 up by over 0.1 eV, and at worst by 2.0. It moved 88 barriers by a mean of 0.29 eV (22% of their mean size): 22 down and 24 up by over 0.1 eV, and at worst by 2.5. It moved those 15 cases' mean barriers by a mean of 0.16 eV (12% of their mean size). Going from the one k-point to the mesh moved 1309 barriers of voids and vacancies by a mean of 0.05 eV (5% of their mean size), and a 3×3×3 mesh then moved 16 voids' barriers by a mean of 0.02 eV (1% of their mean size). VASP's r²SCAN, on the same structures, differed from 23 barriers by a mean of 0.005 eV (0.5% of their mean size). The test of a top's order left 13 voids' barriers unchanged, 12 of them in metallic glasses. Three more, in trial cells of nitrides, gave no comparison, as the repeat found a lower start. No larger cell was tried.", "the_host": {"cells": "3 periodic cells with no surface, chosen from four or five for a low energy and no strong Bragg peak, though so small a cell can be partly ordered or demixed. Learned potentials quenched them from the melt (NEP89, under 1 GPa, at about 7 and 30 K/ps), with springs to keep hot anions from pairing. The learned PET-MAD-S 1.6 annealed each briefly and kept whichever of 330 or more local disturbances, swaps of unlike atoms among them, lowered it, and r²SCAN relaxed it to about zero stress. Such a glass can still settle further, and a deposited film can be more porous, less pure or crystalline.", "atoms_in_a_cell": {"N": 43, "Si": 26, "W": 43}, "in_r²SCAN_without_spin": {"density_g_cm3": 10.99, "one_cell's_rough_bulk_modulus_GPa": 190, "states_at_the_Fermi_level_per_eV_and_atom": 0.27, "mean_Bader_charges_e": {"N": -1.89, "Si": 1.61, "W": 0.91}}}, "over_the_voids": {"solution_energy_eV": {"count": 6, "mean": {"r²SCAN": -2.15, "PBEsol": -2.3, "RPBE": -1.79}, "r²SCAN's_range": [-3.43], "r²SCAN's_standard_error": 0.3, "methods'_agreement_beyond_0.05_eV": {"on_each_member's_sign": {"agree": 6, "disagree": 0}, "on_each_pair's_order": {"agree": 12, "disagree": 2, "too_close_to_tell": 1}}}, "barrier_eV": {"count": 6, "mean": {"r²SCAN": 1.82, "PBEsol": 1.76, "RPBE": 1.64}, "r²SCAN's_range": [3.27], "r²SCAN's_standard_error": 0.36, "methods'_agreement_beyond_0.05_eV": {"on_each_member's_sign": {"agree": 6, "disagree": 0}, "on_each_pair's_order": {"agree": 14, "disagree": 0, "too_close_to_tell": 1}}}, "top_over_the_element_eV": {"count": 6, "mean": {"r²SCAN": -0.34, "PBEsol": -0.54, "RPBE": -0.15}, "r²SCAN's_range": [-0.83, 0.17], "r²SCAN's_standard_error": 0.14, "methods'_agreement_beyond_0.05_eV": {"on_each_member's_sign": {"agree": 3, "disagree": 1, "too_close_to_tell": 2}, "on_each_pair's_order": {"agree": 11, "disagree": 3, "too_close_to_tell": 1}}}}, "voids": [{"cell": 1, "barrier_eV": {"RPBE": 0.82}, "end_over_start_eV": {"RPBE": 0.53}, "log10_of_the_hop's_rate_per_s": {"100 °C": {"r²SCAN": 2.4, "PBEsol": 2.5, "RPBE": 1.8, "spread": 0.7}, "400 °C": {"r²SCAN": 7.4, "PBEsol": 7.4, "RPBE": 7.0, "spread": 0.4}}, "host_settled_in_another_run_by_eV": {"r²SCAN": 1.18}, "in_r²SCAN": {"start's_distance_from_the_void_Å": 1.0, "at_the_start": {"neighbours": {"N": {"count": 3, "shortest_Å": 2.01, "mean_Å": 2.14}, "Si": {"count": 3, "shortest_Å": 2.52, "mean_Å": 2.72}, "W": {"count": 5, "shortest_Å": 2.8, "mean_Å": 2.98}}, "charge_e": 1.49, "volume_Å³": 11.0, "moment_μB": 0.0, "atoms_near": "N 0.75 -0.26 1.84; N -1.13 -1.37 -1.05; N 1.63 1.71 0.21; Si -2.47 -0.07 -0.52; W -1.09 0.50 2.53; Si 2.07 0.84 1.68; W 0.99 -2.50 -0.89; Si 0.22 2.78 0.59; W -2.04 2.20 0.31; W 0.38 -2.38 1.97; W -2.21 -2.08 0.91; N 2.04 -2.48 0.76; Si -0.98 -1.68 -2.79; N 0.64 1.57 -2.99; N 0.71 -1.91 -2.88"}, "host_atoms_displaced_over_1_Å_at_the_start": {"Si": 1, "W": 1}, "rise_in_the_cell's_pressure_on_insertion_GPa": 0.24, "estimated_change_at_a_relaxed_volume_eV": {"solution_energy": -0.03, "barrier": 0.07}, "at_the_top": {"neighbours": {"N": {"count": 5, "shortest_Å": 1.99, "mean_Å": 2.26}, "Si": {"count": 5, "shortest_Å": 2.96, "mean_Å": 3.06}, "W": {"count": 2, "shortest_Å": 2.77, "mean_Å": 3.01}}, "charge_e": 1.76, "volume_Å³": 10.1, "moment_μB": 0.5, "cell's_moment_μB": 0.6, "moment's_size_in_each_method_μB": {"r²SCAN": 0.5, "PBEsol": 0.0, "RPBE": 0.3}, "atoms_near": "N 0.01 1.21 -1.58; N 0.83 1.24 1.40; N -1.67 -1.43 0.16; N 2.50 -0.04 -0.03; N 0.04 -1.98 -1.61; W 0.28 -2.73 0.40; Si -1.68 -1.88 -1.57; Si -0.45 2.44 1.75; Si -2.96 -0.27 0.68; Si 2.13 2.20 0.43; Si 1.22 0.43 2.88; Si 0.91 0.72 -2.94; N -0.13 -0.60 3.18; W -2.02 1.63 -1.95; N -2.20 -0.47 -2.49; N 2.27 -0.23 -2.68; N 1.27 -2.64 2.06; Si 3.24 0.49 -1.48"}, "moving_most_across_the_top": "Si, 3.1 Å from the guest", "at_the_end": {"neighbours": {"N": {"count": 5, "shortest_Å": 1.93, "mean_Å": 2.17}, "Si": {"count": 3, "shortest_Å": 2.75, "mean_Å": 2.88}, "W": {"count": 1, "shortest_Å": 2.74, "mean_Å": 2.74}}, "charge_e": 1.81, "volume_Å³": 9.5, "moment_μB": 0.2, "cell's_moment_μB": 0.3}, "jump_Å": 2.34, "neighbours_left_behind": 9, "other_atoms_that_moved_over_1_Å": [], "band": [[0.0, 0.0], [0.3, 0.19], [0.7, 0.36], [1.2, 0.22], [1.2, 0.26], [1.4, 0.61], [1.5, 0.75], [1.7, 0.64], [2.1, 0.54], [2.3, 0.39]], "other_bands'_tops_eV": ["1.26 (unfinished)", "2.02 (unfinished)", "2.14 (unfinished)", "2.57 (unfinished)", "2.82 (unfinished)"], "proposed_paths_that_gave_no_band": 1, "moved_with_spin": false, "rise_in_the_cell's_pressure_from_start_to_top_GPa": -0.58}}, {"cell": 1, "doubts": ["Some of these results are doubtful; see the notes after them."], "solution_energy_eV": {"r²SCAN": -3.43, "PBEsol": -3.48, "RPBE": -2.84}, "barrier_eV": {"r²SCAN": 3.27, "PBEsol": 3.31, "RPBE": 2.88}, "top_over_the_element_eV": {"r²SCAN": -0.15, "PBEsol": -0.17, "RPBE": 0.04}, "end_over_start_eV": {"r²SCAN": 3.0, "PBEsol": 2.94, "RPBE": 2.58}, "log10_of_the_hop's_rate_per_s": {"100 °C": {"r²SCAN": -31.3, "PBEsol": -31.8, "RPBE": -26.0, "spread": 5.8}, "400 °C": {"r²SCAN": -11.4, "PBEsol": -11.6, "RPBE": -8.4, "spread": 3.2}}, "host_settled_by_eV": {"r²SCAN": 0.89}, "in_r²SCAN": {"start's_distance_from_the_void_Å": 1.7, "at_the_start": {"neighbours": {"N": {"count": 3, "shortest_Å": 1.9, "mean_Å": 1.94}, "Si": {"count": 2, "shortest_Å": 2.57, "mean_Å": 2.73}, "W": {"count": 3, "shortest_Å": 2.72, "mean_Å": 3.03}}, "charge_e": 1.78, "volume_Å³": 9.5, "moment_μB": 0.0, "atoms_near": "N -1.37 -1.31 -0.21; N 1.23 0.90 1.18; N -0.69 1.84 -0.38; Si 1.29 -0.39 -2.19; W 1.46 2.25 -0.47; N -1.44 -0.31 2.48; Si -2.03 -1.55 1.34; W -0.43 1.85 -2.46; Si -2.25 2.21 0.20; N 0.86 -3.03 0.41; W -1.57 -1.77 -2.24; Si 1.03 2.19 2.27; N -1.67 0.33 -2.89; Si 2.20 -2.40 1.26; N 3.18 -1.60 0.02"}, "host_atoms_displaced_over_1_Å_at_the_start": {"N": 3, "Si": 1}, "rise_in_the_cell's_pressure_on_insertion_GPa": 0.38, "estimated_change_at_a_relaxed_volume_eV": {"solution_energy": -0.05, "barrier": -0.38}, "at_the_top": {"neighbours": {"N": {"count": 3, "shortest_Å": 1.9, "mean_Å": 2.17}, "Si": {"count": 4, "shortest_Å": 2.5, "mean_Å": 2.83}, "W": {"count": 4, "shortest_Å": 2.67, "mean_Å": 2.99}}, "charge_e": 1.66, "volume_Å³": 9.7, "moment_μB": 0.0, "atoms_near": "N -1.69 0.71 0.49; N 0.48 -1.16 1.45; Si 0.91 1.82 -1.45; W -2.14 0.37 -1.54; N 2.48 0.54 0.93; Si 1.70 -0.34 2.26; W 2.52 -0.54 -1.23; Si 0.83 -2.44 -1.26; W 0.50 -0.32 -2.96; Si -0.70 -1.99 2.26; Si -2.42 0.64 2.07; W -1.61 -2.31 -1.93; N -1.87 -0.83 2.79"}, "moving_most_across_the_top": "W, 4.3 Å from the guest", "at_the_end": {"neighbours": {"N": {"count": 3, "shortest_Å": 1.9, "mean_Å": 2.15}, "Si": {"count": 4, "shortest_Å": 2.51, "mean_Å": 2.84}, "W": {"count": 4, "shortest_Å": 2.65, "mean_Å": 2.97}}, "charge_e": 1.66, "volume_Å³": 9.5, "moment_μB": 0.0}, "jump_Å": 2.31, "neighbours_left_behind": 5, "other_atoms_that_moved_over_1_Å": ["Si 1.4"], "band": [[0.0, 0.0], [0.5, 0.37], [0.9, 0.32], [1.1, 0.59], [1.4, 1.71], [1.8, 2.55], [2.1, 3.03], [2.3, 3.16], [2.4, 3.22], [2.3, 3.09], [2.3, 3.01]], "other_bands'_tops_eV": ["3.17 (to no well)", "3.40 (unfinished)", "3.45 (unfinished)", "3.73 (unfinished)", "4.22 (unfinished)", "3.48 (unfinished)"], "moved_with_spin": false, "rise_in_the_cell's_pressure_from_start_to_top_GPa": 2.13}, "notes_on_the_results": {"doubts": ["The motion across the top is chiefly that of other atoms, so the barrier of the hopping atom's own step may differ.", "The host settled by 0.9 eV around this guest, so its cell is no longer quite the one that other guests met."]}}, {"cell": 2, "solution_energy_eV": {"r²SCAN": -2.09, "PBEsol": -2.36, "RPBE": -1.73}, "barrier_eV": {"r²SCAN": 2.26, "PBEsol": 2.15, "RPBE": 1.97}, "top_over_the_element_eV": {"r²SCAN": 0.17, "PBEsol": -0.2, "RPBE": 0.24}, "end_over_start_eV": {"r²SCAN": 2.16, "PBEsol": 2.15, "RPBE": 1.84}, "log10_of_the_hop's_rate_per_s": {"100 °C": {"r²SCAN": -17.6, "PBEsol": -16.2, "RPBE": -13.7, "spread": 3.9}, "400 °C": {"r²SCAN": -3.8, "PBEsol": -3.0, "RPBE": -1.6, "spread": 2.2}}, "in_r²SCAN": {"start's_distance_from_the_void_Å": 1.8, "at_the_start": {"neighbours": {"N": {"count": 4, "shortest_Å": 2.06, "mean_Å": 2.13}, "Si": {"count": 4, "shortest_Å": 2.65, "mean_Å": 2.81}, "W": {"count": 4, "shortest_Å": 2.72, "mean_Å": 3.13}}, "charge_e": 1.7, "volume_Å³": 9.6, "moment_μB": 0.0, "atoms_near": "N -1.36 0.00 -1.55; N 0.15 0.02 2.13; N -0.93 1.94 0.16; N 0.98 -1.09 -1.63; Si 1.75 -0.99 1.73; Si 1.80 1.90 0.47; W -0.36 1.96 -1.85; Si -0.47 -1.06 -2.59; W 2.24 0.59 -1.71; Si 0.66 1.68 2.51; W 2.33 -2.25 -0.61; Si -0.55 -1.36 3.01; Si -1.42 -2.97 0.65; Si -1.82 2.40 1.57; Si -2.87 0.68 -1.99"}, "host_atoms_displaced_over_1_Å_at_the_start": {}, "rise_in_the_cell's_pressure_on_insertion_GPa": 0.24, "estimated_change_at_a_relaxed_volume_eV": {"solution_energy": 0.0, "barrier": -0.06}, "at_the_top": {"neighbours": {"N": {"count": 5, "shortest_Å": 1.79, "mean_Å": 2.11}, "Si": {"count": 3, "shortest_Å": 2.83, "mean_Å": 2.84}, "W": {"count": 1, "shortest_Å": 3.02, "mean_Å": 3.02}}, "charge_e": 1.97, "volume_Å³": 9.1, "moment_μB": 0.0}, "moving_most_across_the_top": "Si, 2.8 Å from the guest", "at_the_end": {"neighbours": {"N": {"count": 5, "shortest_Å": 1.79, "mean_Å": 2.11}, "Si": {"count": 3, "shortest_Å": 2.82, "mean_Å": 2.87}, "W": {"count": 1, "shortest_Å": 3.06, "mean_Å": 3.06}}, "charge_e": 1.99, "volume_Å³": 9.1, "moment_μB": 0.0}, "jump_Å": 2.06, "neighbours_left_behind": 8, "other_atoms_that_moved_over_1_Å": ["W 1.0"], "band": [[0.0, 0.0], [0.1, 1.1], [0.1, 0.65], [0.7, 0.86], [1.5, 0.69], [1.5, 0.56], [1.6, 0.63], [1.6, 1.16], [1.7, 1.77], [1.9, 2.25], [2.1, 2.17]], "other_bands'_tops_eV": ["2.63", "2.65", "2.61 (unfinished)", "2.88 (unfinished)", "2.89 (unfinished)", "3.12 (unfinished)", "3.12 (unfinished)"], "moved_with_spin": false, "rise_in_the_cell's_pressure_from_start_to_top_GPa": 1.29}}, {"cell": 2, "solution_energy_eV": {"r²SCAN": -2.12, "PBEsol": -2.27, "RPBE": -1.72}, "barrier_eV": {"r²SCAN": 1.29, "PBEsol": 1.28, "RPBE": 1.11}, "top_over_the_element_eV": {"r²SCAN": -0.83, "PBEsol": -0.98, "RPBE": -0.61}, "end_over_start_eV": {"r²SCAN": 0.86, "PBEsol": 0.88, "RPBE": 0.76}, "log10_of_the_hop's_rate_per_s": {"100 °C": {"r²SCAN": -4.5, "PBEsol": -4.5, "RPBE": -2.1, "spread": 2.4}, "400 °C": {"r²SCAN": 3.5, "PBEsol": 3.5, "RPBE": 4.8, "spread": 1.3}}, "in_r²SCAN": {"start's_distance_from_the_void_Å": 1.1, "at_the_start": {"neighbours": {"N": {"count": 4, "shortest_Å": 2.06, "mean_Å": 2.14}, "Si": {"count": 2, "shortest_Å": 2.71, "mean_Å": 2.92}, "W": {"count": 7, "shortest_Å": 2.71, "mean_Å": 2.99}}, "charge_e": 1.65, "volume_Å³": 8.8, "moment_μB": 0.0}, "host_atoms_displaced_over_1_Å_at_the_start": {"N": 1}, "rise_in_the_cell's_pressure_on_insertion_GPa": -0.03, "estimated_change_at_a_relaxed_volume_eV": {"solution_energy": 0.0, "barrier": -0.03}, "at_the_top": {"neighbours": {"N": {"count": 4, "shortest_Å": 2.08, "mean_Å": 2.23}, "W": {"count": 8, "shortest_Å": 2.59, "mean_Å": 2.98}}, "charge_e": 1.48, "volume_Å³": 9.9, "moment_μB": 0.0, "atoms_near": "N 0.00 1.89 -0.89; N -0.19 -1.82 1.00; N -2.18 0.56 0.43; N 2.39 -0.39 0.24; W 2.01 1.36 -0.90; W -1.20 2.28 0.65; W 1.31 -2.37 -0.39; W -1.85 -0.90 1.83; N 1.22 0.24 2.50; W 0.08 -1.79 -2.60; W 0.03 1.41 -2.87; W 0.26 1.98 2.60; Si 2.77 -0.16 1.92; W -1.59 -3.10 0.15"}, "moving_most_across_the_top": "the guest", "at_the_end": {"neighbours": {"N": {"count": 5, "shortest_Å": 2.06, "mean_Å": 2.19}, "Si": {"count": 1, "shortest_Å": 2.94, "mean_Å": 2.94}, "W": {"count": 6, "shortest_Å": 2.61, "mean_Å": 2.87}}, "charge_e": 1.58, "volume_Å³": 9.0, "moment_μB": 0.0, "cell's_moment_μB": 0.5}, "jump_Å": 2.32, "neighbours_left_behind": 8, "other_atoms_that_moved_over_1_Å": ["W 1.3"], "band": [[0.0, 0.0], [0.1, 0.25], [0.1, 0.24], [0.2, 0.58], [0.2, 0.62], [0.3, 0.52], [0.7, 0.56], [1.2, 0.85], [1.7, 1.38], [2.2, 1.04], [2.3, 0.93]], "other_bands'_tops_eV": ["1.38", "2.33", "3.02 (unfinished)", "3.94 (unfinished)", "4.12 (unfinished)"], "moved_with_spin": false, "rise_in_the_cell's_pressure_from_start_to_top_GPa": 1.05}}, {"cell": 3, "took_the_site_of_a_host_atom": "N", "doubts": ["Some of these results are doubtful; see the notes after them."], "solution_energy_eV": {"r²SCAN": -2.27, "PBEsol": -2.16, "RPBE": -2.05}, "barrier_eV": {"r²SCAN": 1.82, "PBEsol": 1.72, "RPBE": 1.67}, "top_over_the_element_eV": {"r²SCAN": -0.45, "PBEsol": -0.44, "RPBE": -0.37}, "end_over_start_eV": {"r²SCAN": 0.03, "PBEsol": -0.1, "RPBE": -0.06}, "log10_of_the_hop's_rate_per_s": {"100 °C": {"r²SCAN": -11.6, "PBEsol": -10.3, "RPBE": -9.7, "spread": 1.9}, "400 °C": {"r²SCAN": -0.5, "PBEsol": 0.3, "RPBE": 0.6, "spread": 1.1}}, "in_r²SCAN": {"start's_distance_from_the_void_Å": 3.6, "at_the_start": {"neighbours": {"N": {"count": 6, "shortest_Å": 2.09, "mean_Å": 2.22}, "W": {"count": 6, "shortest_Å": 2.78, "mean_Å": 3.03}}, "charge_e": 1.81, "volume_Å³": 8.7, "moment_μB": 0.0, "cell's_moment_μB": 0.8, "atoms_near": "N -1.92 0.83 0.03; N 1.71 0.67 1.21; N 0.44 2.08 -0.62; N -1.36 -1.81 0.11; N 1.57 -1.63 -0.14; N 0.10 -0.42 -2.25; W -1.15 2.31 1.03; W -1.22 -1.30 2.20; W 0.15 -2.82 -0.86; W 3.00 -0.57 0.31; W 0.66 1.37 2.81; Si 2.19 2.31 -1.02; W -0.12 2.03 -2.70; Si -3.37 -0.02 0.37; Si 1.71 -0.14 -3.01; N 2.01 1.53 -2.53"}, "host_atoms_displaced_over_1_Å_at_the_start": {"N": 6, "W": 2}, "rise_in_the_cell's_pressure_on_insertion_GPa": 3.21, "estimated_change_at_a_relaxed_volume_eV": {"solution_energy": -0.24, "barrier": -0.11}, "at_the_top": {"neighbours": {"N": {"count": 6, "shortest_Å": 2.12, "mean_Å": 2.25}, "W": {"count": 6, "shortest_Å": 2.68, "mean_Å": 3.14}}, "charge_e": 1.83, "volume_Å³": 8.9, "moment_μB": 0.0, "cell's_moment_μB": 0.9, "atoms_near": "N -0.03 0.02 -2.12; N -1.91 0.80 0.48; N 1.25 -1.74 -0.10; N 1.73 0.63 1.42; N -1.65 -1.71 0.18; N 0.37 2.31 -0.46; W -1.46 -0.90 2.06; W 2.79 -0.61 0.17; W -1.17 2.54 1.16; Si 1.59 0.15 -2.87; W 0.61 1.49 2.98; W 1.28 -2.53 1.91; Si 2.06 2.56 -0.97; W -0.26 2.29 -2.55; Si -1.29 -0.16 -3.27; Si -3.52 0.17 0.48"}, "moving_most_across_the_top": "W, 3.8 Å from the guest", "at_the_end": {"neighbours": {"N": {"count": 4, "shortest_Å": 1.95, "mean_Å": 2.01}, "W": {"count": 7, "shortest_Å": 2.88, "mean_Å": 3.05}}, "charge_e": 1.85, "volume_Å³": 8.6, "moment_μB": 0.0, "cell's_moment_μB": 1.5}, "jump_Å": 2.38, "neighbours_left_behind": 7, "other_atoms_that_moved_over_1_Å": ["W 2.5", "N 1.5"], "band": [[0.0, 0.0], [0.1, 0.06], [0.1, 0.03], [0.2, 0.25], [0.2, 1.16], [0.3, 1.95], [0.4, 1.84], [0.4, 0.73], [0.7, 0.96], [1.7, 1.32], [2.4, 0.21]], "other_bands'_tops_eV": ["2.02", "2.27 (unfinished)", "2.67 (unfinished)", "2.68 (unfinished)", "4.54 (unfinished)", "5.25 (unfinished)"], "moved_with_spin": false, "rise_in_the_cell's_pressure_from_start_to_top_GPa": 0.67}, "notes_on_the_results": {"doubts": ["The motion across the top is chiefly that of other atoms, so the barrier of the hopping atom's own step may differ."]}}, {"cell": 3, "doubts": ["Some of these results are doubtful; see the notes after them."], "solution_energy_eV": {"r²SCAN": -1.82, "PBEsol": -2.03, "RPBE": -1.54}, "barrier_eV": {"r²SCAN": 1.48, "PBEsol": 1.31, "RPBE": 1.36}, "top_over_the_element_eV": {"r²SCAN": -0.34, "PBEsol": -0.72, "RPBE": -0.17}, "end_over_start_eV": {"r²SCAN": 1.09, "PBEsol": 1.22, "RPBE": 1.11}, "log10_of_the_hop's_rate_per_s": {"100 °C": {"r²SCAN": -7.1, "PBEsol": -4.9, "RPBE": -5.5, "spread": 2.2}, "400 °C": {"r²SCAN": 2.1, "PBEsol": 3.3, "RPBE": 2.9, "spread": 1.2}}, "host_settled_by_eV": {"r²SCAN": 0.65}, "in_r²SCAN": {"start's_distance_from_the_void_Å": 0.3, "at_the_start": {"neighbours": {"N": {"count": 4, "shortest_Å": 2.06, "mean_Å": 2.17}, "Si": {"count": 4, "shortest_Å": 2.54, "mean_Å": 2.72}, "W": {"count": 4, "shortest_Å": 2.64, "mean_Å": 2.76}}, "charge_e": 1.55, "volume_Å³": 8.8, "moment_μB": 0.0, "atoms_near": "N -0.53 1.90 0.60; N -1.17 -1.75 -0.01; N 1.02 0.08 1.89; N -0.73 1.17 -1.93; Si -2.12 -0.80 1.14; Si 0.04 -2.38 -1.01; W -2.28 1.27 -0.41; W -0.75 0.91 2.44; Si 1.01 1.32 -2.18; W 2.10 -1.16 -1.52; W 2.41 -1.11 1.08; Si 0.87 2.85 0.37; N -2.74 -0.42 -1.83; N 1.59 2.66 -1.24; N 1.14 -2.52 1.89; Si -1.47 0.01 -3.10; Si 0.67 -1.40 3.18"}, "host_atoms_displaced_over_1_Å_at_the_start": {"Si": 1}, "rise_in_the_cell's_pressure_on_insertion_GPa": 1.1, "estimated_change_at_a_relaxed_volume_eV": {"solution_energy": -0.05, "barrier": 0.02}, "at_the_top": {"neighbours": {"N": {"count": 5, "shortest_Å": 2.02, "mean_Å": 2.32}, "Si": {"count": 4, "shortest_Å": 2.44, "mean_Å": 2.8}, "W": {"count": 5, "shortest_Å": 2.64, "mean_Å": 2.98}}, "charge_e": 1.53, "volume_Å³": 9.5, "moment_μB": 0.0}, "moving_most_across_the_top": "the guest", "at_the_end": {"neighbours": {"N": {"count": 3, "shortest_Å": 2.07, "mean_Å": 2.18}, "Si": {"count": 4, "shortest_Å": 2.49, "mean_Å": 2.68}, "W": {"count": 6, "shortest_Å": 2.46, "mean_Å": 2.92}}, "charge_e": 1.5, "volume_Å³": 9.0, "moment_μB": 0.0}, "jump_Å": 2.7, "neighbours_left_behind": 7, "other_atoms_that_moved_over_1_Å": [], "band": [[0.0, 0.0], [0.2, 0.38], [0.7, 1.29], [1.2, 1.5], [1.6, 1.29], [1.9, 1.2], [2.3, 1.29], [2.7, 1.2]], "other_bands'_tops_eV": ["1.50", "1.50", "2.30 (unfinished)", "2.41 (unfinished)", "2.90 (unfinished)"], "moved_with_spin": false, "rise_in_the_cell's_pressure_from_start_to_top_GPa": -0.31}, "notes_on_the_results": {"doubts": ["The host settled by 0.7 eV around this guest, so its cell is no longer quite the one that other guests met."]}}], "run_times": ["a search for paths on the learned potential PET-MAD-S 1.6 (113 atoms): 3,872 s on 16 vCPUs (AMD EPYC).", "r²SCAN relaxations and elastic bands in our DFT code, for a guest in a void, 27 runs (113 atoms): 27 to 181 s each on one H100.", "searches for saddles and their ends with a learned potential, and not DFT, 11 runs (113 atoms): 55 to 176 s each on one shared H100.", "a search for paths on the learned potential PET-MAD-S 1.6, 4 runs (113 atoms): 1,376 to 2,547 s each on 4 vCPUs (AMD EPYC).", "searches for lower electronic states, and single points in r²SCAN, PBEsol and RPBE, in our DFT code, 10 runs (112 to 113 atoms): 30 to 116 s each on one H100.", "r²SCAN relaxation of an element's crystal in our DFT code (2 atoms): 12 s on 8 vCPUs (AMD EPYC).", "PBEsol relaxation of an element's crystal in our DFT code (2 atoms): 8 s on 8 vCPUs (AMD EPYC).", "RPBE relaxation of an element's crystal in our DFT code (2 atoms): 8 s on 8 vCPUs (AMD EPYC).", "searches for lower electronic states, and single points in r²SCAN, PBEsol and RPBE, in our DFT code, 2 runs (112 atoms): 32 s each on one H200."]}